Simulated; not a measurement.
{"formula": "Ca8RhBi2", "space_group": "C2/m", "property": "magnetic ground state among collinear orders", "method": {"name": "r²SCAN", "program": "dft", "known_error": "On metals with no moment on V to Ni or in an f shell in our tests, it told rightly whether a magnet has a net moment or is an antiferromagnet in 4 of 7, gave moments to 7 of 18 that have no magnetic order, and made weak magnets' moments several times too large. Its competing phases and elements may have used any of our builds. Put on one zero, their energies agreed within 0.13 meV per atom in nine of ten, but about one magnetic run in fifty ended in another state."}, "notes": ["The moments are spins alone, and a site's is that within a sphere whose radius is about 0.4 of its atom's shortest bond.", "A label such as Ca1 counts that element's sites, in the structure's order.", "The values with spin–orbit coupling rest on a further run, with no atom moved and the spins started along c. All the others leave it out.", "The polarisation is averaged over about 0.1 eV.", "r²SCAN can give a metal moments that are too large, or that the real one lacks, and can choose the wrong order."], "caution": "Some of these results are doubtful; see the notes after them.", "structure": {"cell": {"a": 20.171, "b": 5.201, "c": 7.046, "beta": 106.11}, "sites": [["Ca", "4i", 0.0858, 0, 0.4224], ["Ca", "4i", 0.1419, 0, 0.9729], ["Ca", "4i", 0.2837, 0, 0.6944], ["Ca", "4i", 0.474, 0, 0.1937], ["Rh", "2a", 0, 0, 0], ["Bi", "4i", 0.3161, 0, 0.2623]], "relaxed_in": "r²SCAN", "starting_structure": "a calculated one from the Alexandria database"}, "values": {"magnetic_order": "ferromagnetic", "kind_of_order_is_decided_in_this_method": false, "net_moment_μB_per_formula_unit": 1.52, "magnetisation_T": 0.05, "site_moments_μB": {"Ca1": 0.05, "Ca3": 0.11, "Rh": 0.17}, "spin_polarisation_at_fermi_level_percent": 58, "with_spin_orbit": {"sizes_of_spin_moments_μB": {"Rh": 0.17}, "net_spin_moment_μB_per_formula_unit": 1.56}, "without_it_on_the_same_k_points": {"sizes_of_spin_moments_μB": {"Rh": 0.17}, "net_spin_moment_μB_per_formula_unit": 1.57}, "list_of_orders": [{"order": "parallel spins", "energy_meV_per_magnetic_atom": 0}, {"order": "spins opposed in all of the Rh–Rh pairs at 5.20 Å", "energy_meV_per_magnetic_atom": 68}, {"order": "no moments", "energy_meV_per_magnetic_atom": 145}]}, "ground_state": {"method": "r²SCAN", "program": "dft", "energy_above_hull_meV_per_atom": 106}, "notes_on_the_results": {"notes": ["A rougher run with slight opposed spins ended close enough in energy to parallel spins that those may not be the lowest, so the kind of order isn't decided.", "By their coarse meshes of k-points, the list's energies can be several meV off.", "This is the lowest state found from eight collinear starts. The list's distances and energies, per Rh, are from rougher runs with fewer k-points, on the structure relaxed from parallel spins. With the two compared states relaxed and with the full k-points, the best other state lies 63 meV per Rh higher. Most of the moment lies outside the spheres of the atoms that count as magnetic, so these energies aren't couplings between those atoms' spins. One rougher run, whose opposed spins are slight within the atomic spheres, ended 18.3 meV per Rh above parallel spins, and isn't counted among the other states. So parallel spins may lead by less or not at all."]}}